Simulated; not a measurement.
{"formula": "Li6VCl8", "space_group": "Fm-3m", "property": "magnetic ordering temperature, exchange couplings and magnons", "method": {"name": "r²SCAN+U (U = 1 eV on V) fit to collinear orders' energies, with a classical Monte Carlo", "program": "The DFT code and UppASD 6.0.2", "known_error": "On oxides and fluorides with a U it was mostly too low, and came within a quarter of the measured ordering temperature for 7 of 9 in our first test but only 1 of 11 in a second, where it gave 0.1 to 2 times the measured one, and it was far too high for a ferromagnetic iodide."}, "notes": ["The couplings are from the energies of collinear orders, with the relaxed crystal held. 4 runs were made, in cells of up to 30 atoms. The k-meshes have 25 to 36 points.", "The Curie–Weiss temperature is much rougher than an ordering temperature, and can have the wrong sign where couplings compete.", "A coupling's neighbours are the number of such pairs that an atom of its first site has, on average.", "With the same couplings, quantum spins S would have mean-field and Curie–Weiss temperatures (S + 1)/S times as large as these classical ones.", "With a U the couplings and magnons may still be too strong. Classical spins order too low, which can hide that in the temperature.", "The remaining notes are on the crystal's structure and ground state.", "In our tests on five chlorides and bromides, the gap in r²SCAN with a U was up to 1.5 eV too narrow.", "r²SCAN+U can choose the wrong magnetic order, or give one to a crystal that really has none."], "caution": "Some of these results are doubtful; see the notes after them.", "values": {"neel_temperature_K": null, "mean_field_temperature_K": 1.3, "curie_weiss_temperature_K": -3.9, "model_keeps_the_order": true, "magnon_bandwidth_meV": 0.45, "fastest_magnon_speed_km_per_s": 0.35, "mean_spins_with_what_they_induce_μB": {"V": 3.0}, "chief_couplings": [{"pair": "V–V", "distance_Å": 7.26, "neighbours": 12, "spins": "67% opposed", "J_meV": -0.08}]}, "structure": {"cell": {"a": 10.26}, "sites": [["Li", "24d", 0, 0.25, 0.25], ["V", "4a", 0, 0, 0], ["Cl", "8c", 0.25, 0.25, 0.25], ["Cl", "24e", 0.2429, 0, 0]], "relaxed_in": "r²SCAN+U (U = 1 eV on V)", "starting_structure": "a measured one from the Crystallography Open Database"}, "ground_state": {"method": "r²SCAN+U", "program": "dft", "energy_above_hull_meV_per_atom": 0, "magnetic_order": "antiferromagnetic"}, "notes_on_the_results": {"notes": ["They are fitted to E = −Σ J e·e over pairs of unit vectors, so a positive J favours parallel spins. There is 1 coupling, out to 7.3 Å, which takes in those of longer bonds. The fit misses the energies by 0.00 meV per spin, where those energies span 0.67 meV per spin.", "All of one atom's couplings add up to: V +0.34 meV. In such a sum each counts as positive where it favours this order. In the model, parallel spins lie 0.67 meV per spin above this order, with the structure held.", "In the model this order is stable against every small turn, so no spiral, canting or other order lies lower.", "In a classical Monte Carlo (UppASD) it orders at 0.43 K, against 1.3 K in mean field. In two directions or three the order has next to no stiffness against a slow twist, since its couplings are weak there, or cancel. The Monte Carlo's figure then rests on what little holds the order together, and on the shape of the sample that was simulated, so it isn't given as a value. Whether and where the real crystal orders would also depend on quantum fluctuations and on the anisotropy, which is left out.", "The magnons are from linear spin-wave theory without anisotropy. The long waves' speed in the slowest direction couldn't be settled.", "The remaining notes are on the crystal's structure and ground state.", "The spins lie 7.3 Å or more apart and hardly couple, so they would be paramagnetic at all but the lowest temperatures."]}, "run_times": {"this_property": ["r²SCAN+U single point, 2 runs (30 atoms, 36 k-points, spin-polarised): 8 to 9 s each on 16 vCPUs (AMD EPYC).", "r²SCAN+U single point, 2 runs (30 atoms, 25 k-points, spin-polarised): 20 to 21 s each on 4 vCPUs (AMD EPYC).", "UppASD, classical Heisenberg Monte Carlo temperature scan with the model's ground state and spin waves (2 spins and 12 couplings per cell, supercells of some thousands of spins): 26 s on 16 vCPUs (AMD EPYC).", "Together these used 14 vCPU-minutes."]}}